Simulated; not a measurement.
{"material": "amorphous SiO₂/largely crystalline HfO₂ with an oxide layer of Mg, at 10.9×10¹⁴ cations/cm²", "family": "thinner and thicker dipole layers between amorphous silica and largely crystalline hafnia", "design": {"dopant": "Mg", "codopant": null, "share": 50, "cations": 12}, "added_cations_1e14_per_cm2": {"Mg": 10.88}, "method": "Learned potentials made this structure. NEP89 quenched the two films, and PET-MAD relaxed them, and then, with every mass set to 25 u, melted the middle of the stack at 5000 K, held it at 3200 K for 4.5 ps, cooled it to 1400 K in 9 ps and then to 100 K, and relaxed it. r²SCAN at 500 eV (PAW, Γ point, dipole correction) then relaxed it for up to 12 steps, towards 0.12 eV/Å. Atoms tagged 0 stayed where the potentials put them, and those tagged 2 moved as one body. The undoped stacks' and crystalline oxides' values were calculated beforehand in the DFT code, with the same PAW files. A threshold shift is the vacuum step of a blank, which is the same stack with a layer of HfO₂, less this stack's. The blank's layer has as many cations as this one. What HSE06 adds to the blank is taken from a blank with eight. No cell was tested for whether bonds still join the silica to the hafnia.", "check_against_measurements": "At this dose the method failed its check. With La, Al and Y, mean shifts from the blank were 0.37 V off, where predicting no shift gives 0.29, though the three came out in the measured order. From the stack with no layer, which wasn't the check's zero, they were 0.20 V off. The measured values were interpolated or scaled from other doses, and the other elements and quantities are unchecked at this one. Measured with Mg alone, in other stacks: −0.2 V (Ritzenthaler et al., ICICDT 2015) and −0.5 V (Sato et al., VLSI Symposium 2008), both at unknown doses.", "limits": "There is no silicon channel, gate metal or fixed charge, and the layer was put at the interface by hand. The potentials have no explicit long-range electrostatics. PET-MAD's energies favour large dipoles more than r²SCAN's do, so it probably exaggerates differences between layers. The slab's free faces can set its gap. The melt's height is fixed by an assumed volume for each oxide, which the added thickness mostly repeats.", "note": "This is one small glass. Its step scatters from glass to glass by 0.6 to 1.2 V, depending on the layer, so only the mean of many is a prediction. A state's shares are as the DFT code divides it among the atoms, and another division would give other shares.", "zero_of_the_shifts": "The blank only adds HfO₂ to HfO₂, which should shift nothing, yet its vacuum step lies 0.41 ± 0.05 V from that of the stack with no layer, for an unknown cause. So the zero of these shifts is unsure by about that much, and those from the blank were mostly more negative than the measured ones.", "threshold_shift_of_all_cells_V": {"mean": -0.498, "standard_error": 0.091, "cells": 128, "mean_from_the_stack_with_no_layer": -0.088}, "r2SCAN": {"vacuum_step_hafnia_less_silica_eV": 0.468, "slab_gap_eV": 3.382, "highest_filled_state_shares": {"O": 0.95, "Si": 0.0, "Hf": 0.04, "Mg": 0.0}, "lowest_empty_state_shares": {"O": 0.63, "Si": 0.18, "Hf": 0.0, "Mg": 0.18}, "threshold_shift_V": -2.076, "largest_force_left_eV_per_angstrom": 0.102, "dopants": {"Mg": {"effective_coordination_number": 4.15, "oxygen_bond_angstrom": 2.005, "share_of_its_oxygens_on_Si": 0.49, "share_of_its_oxygens_on_Hf": 0.74}}, "Si_O_Si_bridges": 37, "oxygens_on_one_Si": 22, "O_O_bonds": 0}, "structure_from_the_learned_potentials": {"cell_angstrom": [10.5, 10.5, 29.0], "elements": "O Si O O O O Si O O O Si O O O Si O O Si O Si O Si O O O Si O Si Si O Si Si O O O O Si O O O O O Si O O O O O Si Si Si Si O O O O O O O O Si O O Si Si Si O O Si O Si O Hf O O O Hf Hf Hf O O O Hf Hf O O O Hf Hf O O Hf O O O O Hf O O Hf Hf Hf O O O O O O Hf O Hf O O O O O Hf O Hf Hf O Hf O Hf O O O O O O Hf O Hf O O O O O Hf Hf O O O O Mg O O Mg O Mg O Mg O Mg O Mg O O Mg Mg O Mg O O Mg Mg O Mg", "tags": "101011110110010110111010100010111101110000100001001010100100000101101100222222211122122112121111122112221122211121212121212121212211221212111211111111111111111111111111", "positions_angstrom": [[6.275, 7.851, 14.447], [9.276, 6.598, 8.91], [4.739, 7.764, 10.172], [2.996, 5.014, 5.193], [10.301, 0.799, 12.866], [8.288, 7.035, 12.763], [0.061, 4.638, 13.952], [0.189, 8.23, 12.893], [1.563, 6.036, 6.924], [8.868, 6.153, 10.374], [0.985, 1.935, 12.607], [9.256, 2.443, 7.477], [2.486, 1.594, 8.917], [1.807, 6.125, 19.604], [8.118, 1.306, 7.366], [6.15, 9.902, 9.91], [2.763, 6.404, 11.164], [5.619, 5.34, 8.464], [4.344, 9.85, 11.759], [4.664, 9.356, 10.256], [8.172, 2.442, 15.888], [3.418, 9.474, 7.447], [10.18, 6.869, 17.997], [8.483, 7.932, 8.392], [7.685, 1.615, 13.351], [4.455, 5.193, 5.896], [5.246, 6.572, 5.533], [1.819, 4.564, 6.26], [0.395, 5.708, 18.893], [4.248, 5.209, 7.554], [8.677, 0.54, 12.637], [1.731, 2.769, 9.756], [10.087, 5.135, 12.431], [0.672, 3.175, 13.596], [0.328, 7.123, 8.856], [5.006, 6.553, 12.54], [9.216, 8.167, 13.535], [2.717, 3.912, 10.167], [0.644, 3.569, 8.764], [4.739, 2.2, 7.61], [10.146, 8.079, 6.482], [4.772, 8.794, 6.871], [8.66, 5.704, 11.912], [6.522, 4.073, 7.945], [7.016, 1.912, 6.332], [3.622, 9.763, 9.05], [6.17, 6.789, 7.992], [5.913, 1.777, 11.131], [5.922, 2.996, 6.854], [5.887, 7.631, 6.618], [6.878, 0.801, 10.253], [8.675, 8.676, 6.966], [0.331, 1.343, 17.451], [8.685, 10.321, 7.015], [0.874, 2.204, 11.011], [0.257, 4.085, 6.157], [2.465, 3.141, 6.782], [7.437, 4.753, 12.257], [2.119, 8.528, 7.3], [7.323, 1.287, 8.781], [10.026, 3.853, 7.611], [3.101, 0.407, 6.714], [5.366, 3.873, 5.594], [4.415, 6.45, 11.059], [0.922, 7.451, 7.363], [8.104, 4.075, 16.01], [7.433, 10.395, 15.916], [9.201, 5.213, 8.011], [3.652, 7.382, 16.577], [5.188, 5.34, 10.036], [3.167, 1.871, 7.462], [7.318, 8.254, 6.128], [9.745, 2.373, 22.278], [8.39, 9.377, 23.738], [3.14, 5.872, 23.748], [8.39, 5.872, 23.739], [9.758, 5.872, 22.271], [7.089, 4.12, 23.377], [9.758, 9.374, 22.269], [9.787, 5.45, 20.057], [4.861, 0.336, 14.23], [2.786, 8.35, 13.469], [1.843, 7.622, 23.378], [7.095, 7.623, 23.369], [5.522, 2.482, 16.483], [8.332, 0.637, 21.788], [5.94, 2.375, 23.806], [0.106, 0.842, 19.479], [8.939, 8.599, 18.654], [3.082, 4.115, 21.797], [2.795, 2.968, 15.598], [1.835, 0.625, 23.385], [8.308, 4.427, 17.575], [4.325, 9.22, 20.192], [5.144, 3.001, 13.832], [4.214, 7.486, 18.12], [4.654, 8.774, 13.815], [0.688, 2.373, 23.807], [5.611, 4.12, 21.993], [6.509, 1.374, 15.108], [1.898, 2.676, 17.423], [4.506, 5.873, 22.275], [0.362, 4.12, 21.995], [5.95, 5.878, 23.798], [4.145, 8.711, 15.797], [9.627, 2.372, 20.181], [3.094, 7.625, 21.793], [5.61, 0.627, 21.993], [4.494, 2.374, 22.284], [1.859, 2.022, 19.435], [3.512, 0.552, 19.517], [6.939, 5.893, 19.676], [5.951, 9.371, 23.799], [8.443, 9.582, 13.28], [5.621, 7.624, 21.981], [9.964, 9.448, 20.179], [7.088, 0.626, 23.376], [6.957, 2.672, 19.542], [4.505, 9.374, 22.277], [1.578, 9.737, 17.004], [3.131, 2.376, 23.766], [5.925, 7.554, 19.333], [8.332, 4.114, 21.789], [8.084, 4.316, 19.591], [0.698, 5.876, 23.802], [1.894, 9.762, 19.115], [3.139, 9.376, 23.749], [4.226, 2.521, 20.181], [0.362, 0.627, 21.994], [3.081, 0.636, 21.798], [4.562, 3.99, 15.573], [2.001, 7.711, 16.7], [1.837, 4.12, 23.384], [8.382, 2.375, 23.757], [4.368, 5.86, 20.17], [0.372, 7.624, 21.984], [5.434, 0.648, 18.839], [8.345, 7.625, 21.784], [7.119, 0.636, 19.896], [3.12, 4.436, 19.752], [7.147, 9.087, 19.91], [0.698, 9.37, 23.8], [3.02, 0.84, 17.353], [0.914, 4.372, 18.078], [1.742, 6.891, 12.886], [8.29, 0.569, 11.065], [10.095, 9.372, 17.191], [6.555, 6.103, 13.699], [8.595, 0.355, 18.597], [1.412, 9.733, 13.413], [9.388, 4.619, 15.08], [5.332, 2.605, 18.442], [7.244, 7.87, 17.741], [9.035, 0.776, 16.721], [4.011, 5.945, 15.878], [1.906, 5.539, 9.703], [2.392, 1.213, 12.962], [3.715, 3.802, 17.937], [2.821, 7.869, 19.788], [6.584, 3.075, 12.449], [1.552, 10.44, 15.199], [4.376, 1.226, 12.419], [9.197, 7.787, 15.101], [6.751, 4.741, 15.318], [0.24, 6.899, 16.028], [7.388, 8.441, 15.865], [1.067, 5.788, 14.44], [3.149, 1.073, 15.096]]}, "structure_after_r2SCAN": {"cell_angstrom": [10.5, 10.5, 29.0], "elements": "O Si O O O O Si O O O Si O O O Si O O Si O Si O Si O O O Si O Si Si O Si Si O O O O Si O O O O O Si O O O O O Si Si Si Si O O O O O O O O Si O O Si Si Si O O Si O Si O Hf O O O Hf Hf Hf O O O Hf Hf O O O Hf Hf O O Hf O O O O Hf O O Hf Hf Hf O O O O O O Hf O Hf O O O O O Hf O Hf Hf O Hf O Hf O O O O O O Hf O Hf O O O O O Hf Hf O O O O Mg O O Mg O Mg O Mg O Mg O Mg O O Mg Mg O Mg O O Mg Mg O Mg", "tags": "101011110110010110111010100010111101110000100001001010100100000101101100222222211122122112121111122112221122211121212121212121212211221212111211111111111111111111111111", "positions_angstrom": [[6.406, 7.671, 14.406], [9.276, 6.598, 8.91], [4.659, 7.684, 10.034], [2.996, 5.014, 5.193], [10.39, 0.607, 12.769], [8.424, 6.834, 12.772], [0.161, 4.462, 13.81], [0.316, 8.084, 12.776], [1.563, 6.036, 6.924], [8.896, 6.122, 10.359], [1.053, 1.762, 12.513], [9.256, 2.443, 7.477], [2.486, 1.594, 8.917], [2.047, 5.872, 19.394], [8.118, 1.306, 7.366], [6.2, 9.764, 9.77], [2.815, 6.316, 11.179], [5.619, 5.34, 8.464], [4.486, 9.727, 11.709], [4.706, 9.274, 10.186], [8.352, 2.258, 15.746], [3.418, 9.474, 7.447], [10.377, 6.67, 17.864], [8.483, 7.932, 8.392], [7.819, 1.453, 13.21], [4.455, 5.193, 5.896], [5.246, 6.572, 5.533], [1.819, 4.564, 6.26], [0.618, 5.486, 18.702], [4.248, 5.209, 7.554], [8.78, 0.348, 12.511], [1.707, 2.732, 9.765], [10.187, 4.927, 12.269], [0.768, 2.991, 13.52], [0.328, 7.123, 8.856], [5.137, 6.588, 12.441], [9.357, 8.014, 13.45], [2.671, 3.865, 10.245], [0.644, 3.569, 8.764], [4.739, 2.2, 7.61], [10.146, 8.079, 6.482], [4.772, 8.794, 6.871], [8.739, 5.545, 11.861], [6.522, 4.073, 7.945], [7.016, 1.912, 6.332], [3.622, 9.763, 9.05], [6.17, 6.789, 7.992], [5.983, 1.603, 11.089], [5.922, 2.996, 6.854], [5.887, 7.631, 6.618], [6.929, 0.644, 10.199], [8.675, 8.676, 6.966], [0.532, 1.15, 17.282], [8.685, 10.321, 7.015], [0.802, 2.11, 10.944], [0.257, 4.085, 6.157], [2.465, 3.141, 6.782], [7.499, 4.606, 12.154], [2.119, 8.528, 7.3], [7.323, 1.287, 8.781], [10.026, 3.853, 7.611], [3.101, 0.407, 6.714], [5.366, 3.873, 5.594], [4.446, 6.412, 11.008], [0.922, 7.451, 7.363], [8.238, 3.885, 15.863], [7.649, 10.201, 15.779], [9.201, 5.213, 8.011], [3.825, 7.173, 16.422], [5.22, 5.281, 10.031], [3.167, 1.871, 7.462], [7.318, 8.254, 6.128], [10.006, 2.146, 22.082], [8.651, 9.15, 23.543], [3.4, 5.646, 23.552], [8.65, 5.645, 23.544], [10.018, 5.645, 22.075], [7.349, 3.893, 23.181], [10.018, 9.147, 22.074], [10.04, 5.196, 19.877], [5.048, 0.15, 14.139], [2.929, 8.223, 13.38], [2.104, 7.396, 23.182], [7.356, 7.396, 23.174], [5.684, 2.239, 16.317], [8.592, 0.41, 21.592], [6.201, 2.148, 23.61], [0.334, 0.613, 19.304], [9.146, 8.383, 18.515], [3.342, 3.888, 21.601], [2.95, 2.726, 15.437], [2.096, 0.398, 23.189], [8.475, 4.266, 17.408], [4.576, 8.983, 19.99], [5.218, 2.83, 13.678], [4.418, 7.242, 17.945], [4.81, 8.592, 13.704], [0.948, 2.146, 23.612], [5.871, 3.894, 21.797], [6.71, 1.158, 14.987], [2.065, 2.474, 17.263], [4.766, 5.646, 22.08], [0.622, 3.894, 21.799], [6.21, 5.651, 23.602], [4.251, 8.562, 15.689], [9.88, 2.149, 19.994], [3.355, 7.398, 21.598], [5.87, 0.4, 21.798], [4.754, 2.147, 22.089], [2.094, 1.813, 19.246], [3.757, 0.333, 19.319], [7.194, 5.707, 19.553], [6.212, 9.145, 23.604], [8.531, 9.387, 13.134], [5.881, 7.398, 21.786], [10.218, 9.215, 19.996], [7.349, 0.399, 23.181], [7.204, 2.456, 19.358], [4.766, 9.148, 22.082], [1.798, 9.492, 16.85], [3.392, 2.149, 23.57], [6.133, 7.346, 19.19], [8.593, 3.887, 21.593], [8.303, 4.119, 19.431], [0.959, 5.65, 23.606], [2.139, 9.534, 18.937], [3.4, 9.149, 23.554], [4.468, 2.307, 19.969], [0.622, 0.4, 21.798], [3.341, 0.41, 21.603], [4.687, 3.776, 15.469], [2.171, 7.456, 16.553], [2.098, 3.893, 23.188], [8.643, 2.148, 23.561], [4.63, 5.627, 19.973], [0.633, 7.397, 21.789], [5.673, 0.424, 18.65], [8.606, 7.398, 21.588], [7.346, 0.419, 19.736], [3.39, 4.213, 19.566], [7.381, 8.88, 19.766], [0.958, 9.143, 23.605], [3.239, 0.628, 17.192], [1.074, 4.182, 17.808], [1.869, 6.774, 12.883], [8.366, 0.356, 10.943], [10.329, 9.159, 17.053], [6.632, 5.932, 13.65], [8.819, 0.128, 18.437], [1.579, 9.606, 13.276], [9.459, 4.47, 14.888], [5.581, 2.382, 18.264], [7.444, 7.653, 17.612], [9.26, 0.568, 16.565], [4.183, 5.773, 15.65], [1.783, 5.47, 9.849], [2.463, 1.027, 12.752], [3.945, 3.619, 17.716], [3.034, 7.65, 19.604], [6.674, 2.917, 12.357], [1.746, 10.262, 15.071], [4.47, 1.123, 12.408], [9.371, 7.664, 15.014], [6.856, 4.508, 15.197], [0.385, 6.72, 15.913], [7.554, 8.259, 15.778], [1.162, 5.608, 14.311], [3.411, 0.806, 15.136]]}, "run_times": ["melt and quench of 2 cells with the learned potential PET-MAD, 64 runs (168 atoms): 2,048 to 5,435 s each on 4 vCPUs (AMD EPYC, Intel Xeon).", "r²SCAN relaxation, 128 runs (168 atoms): 111 to 1,016 s each on 16 vCPUs (AMD EPYC, Intel Xeon).", "HSE06 single point, 4 runs (168 atoms): 385 to 671 s each on 16 vCPUs (AMD EPYC, Intel Xeon)."]}